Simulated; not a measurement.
{"material": "RhGa on Si(111)", "family": "metallic compounds on silicon and germanium", "design": {"semiconductor": "Si", "face": "(111)", "contact": "RhGa"}, "name": "RhGa on Si(111)", "semiconductor": "Si", "semiconductor_face": "(111)", "contact": "RhGa", "contact_structure": "relaxed from COD 1540930", "contact_space_group": "Pm-3m", "spin": "none, so any magnetic order is left out", "terminating_element": null, "segregated_element": null, "method": "Periodic cells of alternating semiconductor and contact, each with two interfaces and its own orientation of the contact, which takes the strain. The learned potential PET-MAD chose each cell's endings and arrangement. Our DFT code then relaxed all but the semiconductor's middle in r²SCAN (PAW, 480 eV). A barrier joins r²SCAN's Fermi level to the bulk's HSE06 band edges through the electrostatic potential in that middle, with spin–orbit coupling in the valence edge. It and the interface energy are means of the cell's two interfaces. The interface energy is against the bulk semiconductor and the strained contact, whose strain energy is the learned potential's, at the chemical potentials given, which are in the middle of any range that is left free, and against the pure element for any added atoms. That with no reservoir has each cell at the potentials that favour it least, of those that the two crystals allow. A relaxation has settled once its forces are under 0.12 eV/Å and the next step promises under 0.03 eV, or once they are under 0.35 eV/Å and two steps have gained under 0.03 eV.", "check_against_measurements": {"summary": "This method failed its comparison with measurements on such contacts. Against published barriers of 12 compound contacts on Si and Ge, half of them sputtered nitrides and most with one reading, it was 0.30 eV off (root mean square). The difference between two contacts was 0.36 eV off, which is worse than the 0.26 eV of predicting none, and had the right sign in only 7 of 18 pairs that differ by 0.2 eV or more. Three of the nitrides, including the worst miss, had an amorphous layer at the interface, which the calculation lacks, but it fails without them too. SiGe and interface energies are unchecked. So these values are this method's, and aren't known to be a real contact's.", "properties": {}}, "notes": ["every interface is clean and at 0 K; the search lets the outer 3 to 4 Å of each crystal mix, which for a reactive metal can take up most or all of the contact, as that may be only 11 Å thick", "the search is short and can miss the lowest arrangement, and the barriers have no image lowering or band bending", "the k-mesh is shifted to leave out the zone's centre, so states at a band's very edge aren't sampled; a negative barrier means that the Fermi level lies in the band, and its size is rough", "VASP supplied the band edges' small steps from the k-mesh to the true extrema, and the spin–orbit shift"], "caution": "Some of these results are doubtful; see the notes after them.", "electron_barrier_eV": 0.76, "hole_barrier_eV": 0.36, "hse06_band_gap_eV": 1.12, "interface_energy_J_per_m2": 0.4, "interface_energy_with_no_reservoir_J_per_m2": 0.78, "values_are": "means over the cells", "cells_without_a_result": 0, "barrier_standard_error_eV": 0.07, "barrier_standard_error_is": "from the 0.14 eV by which such a contact's cells usually scatter", "chemical_potentials_against_the_elements_eV": {"Si": 0.0, "Rh": -0.73, "Ga": -0.73}, "cells": [{"contact_face": "(210)", "contact_strains_percent": [-0.8, -3.9], "area_angstrom2": 76.9, "formula": "Ga31Rh36Si91", "electron_barrier_eV": 0.92, "hole_barrier_eV": 0.2, "interface_energy_J_per_m2": 0.24, "k_mesh": [4, 2, 1], "largest_force_eV_per_angstrom": 0.057, "relaxation_settled": true, "thickest_mixed_layer_angstrom": 0.7, "contact_atoms": 67, "contact_atoms_over_3.6_angstrom_from_the_semiconductors": 35, "structure_from_the_learned_potential": {"lattice_angstrom": [[0.0, 6.662, 0.0], [-11.539, 0.0, 0.0], [-4.832, 3.105, 35.709]], "species": ["Rh", "Rh", "Rh", "Rh", "Ga", "Ga", "Ga", "Ga", "Rh", "Rh", "Rh", "Rh", "Si", "Ga", "Ga", "Ga", "Rh", "Rh", "Rh", "Rh", "Si", "Si", "Si", "Si", "Si", "Si", "Si", "Si", "Si", "Si", "Si", "Si", "Si", "Si", "Si", "Si", "Si", "Si", "Si", "Si", "Si", "Si", "Si", "Si", "Si", "Si", "Si", "Si", "Si", "Si", "Si", "Si", "Si", "Si", "Si", "Si", "Si", "Si", "Si", "Si", "Si", "Si", "Si", "Si", "Si", "Si", "Si", "Si", "Si", "Si", "Si", "Si", "Si", "Si", "Si", "Si", "Si", "Si", "Si", "Si", "Si", "Si", "Si", "Si", "Si", "Si", "Si", "Si", "Si", "Si", "Si", "Si", "Si", "Si", "Si", "Si", "Si", "Si", "Si", "Si", "Si", "Si", "Si", "Si", "Si", "Si", "Si", "Si", "Si", "Si", "Rh", "Rh", "Rh", "Rh", "Ga", "Ga", "Ga", "Ga", "Rh", "Rh", "Rh", "Rh", "Ga", "Ga", "Ga", "Ga", "Rh", "Rh", "Rh", "Rh", "Ga", "Ga", "Ga", "Ga", "Rh", "Rh", "Rh", "Rh", "Ga", "Ga", "Ga", "Ga", "Rh", "Rh", "Rh", "Rh", "Ga", "Ga", "Ga", "Ga", "Rh", "Rh", "Rh", "Rh", "Ga", "Ga", "Ga", "Ga"], "cartesian_positions_angstrom": [[-7.209, 6.442, -16.75], [-4.316, 6.45, -16.741], [-1.407, 6.434, -16.589], [-10.105, 6.424, -16.589], [-8.63, 4.424, -15.994], [-2.887, 4.433, -15.99], [-11.522, 4.321, -15.949], [-5.761, 4.404, -15.96], [-7.244, 2.369, -15.354], [-4.282, 2.377, -15.355], [-10.117, 2.239, -14.972], [-1.406, 2.249, -14.975], [-11.528, 0.227, -14.622], [-5.761, 0.523, -14.529], [-8.586, 0.36, -14.448], [-2.934, 0.37, -14.447], [-7.147, 5.098, -13.992], [-4.371, 5.105, -13.992], [-10.057, 5.004, -13.851], [-1.458, 5.015, -13.854], [-8.378, 3.144, -13.431], [-3.145, 3.147, -13.433], [-11.533, 3.162, -13.277], [-5.761, 5.425, -11.824], [-1.855, 5.481, -11.526], [-9.664, 5.481, -11.524], [-3.756, 2.236, -11.337], [-7.767, 2.235, -11.335], [-11.53, 2.267, -11.148], [-7.672, 6.58, -10.806], [-3.849, 6.582, -10.808], [-5.762, 3.33, -10.683], [-11.53, 6.633, -10.627], [-1.916, 3.376, -10.422], [-9.606, 3.375, -10.418], [-7.671, 6.649, -8.372], [-3.854, 6.652, -8.374], [-5.762, 3.331, -8.3], [0.005, 6.669, -8.262], [-1.931, 3.348, -8.123], [-9.597, 3.346, -8.12], [-5.763, 1.1, -7.508], [-9.587, 1.087, -7.471], [-1.942, 1.09, -7.472], [-7.654, 4.463, -7.458], [-3.873, 4.466, -7.458], [-11.534, 4.465, -7.423], [-5.77, 1.11, -5.104], [-7.693, 4.442, -5.104], [-1.923, 1.11, -5.104], [-3.846, 4.442, -5.104], [-9.616, 1.11, -5.104], [0.0, 4.442, -5.104], [-3.846, 2.221, -4.318], [-5.77, 5.552, -4.318], [0.0, 2.221, -4.318], [-1.923, 5.552, -4.318], [-7.693, 2.221, -4.318], [-9.616, 5.552, -4.318], [-3.846, 2.221, -1.963], [-5.77, 5.552, -1.963], [0.0, 2.221, -1.963], [-1.923, 5.552, -1.963], [-7.693, 2.221, -1.963], [-9.616, 5.552, -1.963], [-1.923, 3.331, -1.178], [-3.846, 6.662, -1.178], [-9.616, 3.331, -1.178], [0.0, 6.662, -1.178], [-5.77, 3.331, -1.178], [-7.693, 6.662, -1.178], [-1.923, 3.331, 1.178], [-3.846, 6.662, 1.178], [-9.616, 3.331, 1.178], [0.0, 6.662, 1.178], [-5.77, 3.331, 1.178], [-7.693, 6.662, 1.178], [0.0, 4.442, 1.963], [-1.923, 1.11, 1.963], [-7.693, 4.442, 1.963], [-9.616, 1.11, 1.963], [-3.846, 4.442, 1.963], [-5.77, 1.11, 1.963], [0.0, 4.442, 4.318], [-1.923, 1.11, 4.318], [-7.693, 4.442, 4.318], [-9.616, 1.11, 4.318], [-3.846, 4.442, 4.318], [-5.77, 1.11, 4.318], [-9.616, 5.552, 5.104], [0.0, 2.221, 5.104], [-5.77, 5.552, 5.104], [-7.693, 2.221, 5.104], [-1.923, 5.552, 5.104], [-3.846, 2.221, 5.104], [-3.848, 2.186, 7.373], [-0.012, 2.186, 7.373], [-1.928, 5.588, 7.472], [-7.699, 2.215, 7.505], [-5.789, 5.625, 7.585], [-9.607, 5.625, 7.586], [-1.93, 3.314, 8.074], [-5.72, 3.324, 8.201], [-9.68, 3.324, 8.202], [-3.81, 0.046, 8.38], [-0.048, 0.045, 8.383], [-7.698, 0.108, 8.631], [-1.93, 2.391, 10.194], [-10.288, 2.373, 10.295], [-5.11, 2.377, 10.292], [-3.44, 0.561, 10.685], [-0.425, 0.557, 10.689], [-9.08, 0.394, 10.832], [-6.323, 0.4, 10.83], [-1.932, 5.222, 11.259], [-7.7, 4.976, 11.352], [-4.846, 5.155, 11.333], [-10.555, 5.149, 11.337], [-3.384, 3.203, 11.921], [-0.48, 3.198, 11.919], [-9.161, 3.136, 12.216], [-6.237, 3.146, 12.217], [-7.698, 1.103, 12.802], [-1.932, 1.118, 12.791], [-10.564, 1.071, 12.842], [-4.837, 1.083, 12.84], [-3.373, 5.756, 13.493], [-0.495, 5.744, 13.493], [-9.132, 5.728, 13.585], [-6.26, 5.738, 13.591], [-1.94, 3.726, 14.12], [-10.605, 3.723, 14.193], [-7.69, 3.723, 14.27], [-4.797, 3.74, 14.209], [-0.5, 1.712, 14.853], [-9.145, 1.695, 14.923], [-6.247, 1.708, 14.931], [-3.371, 1.728, 14.856], [-1.946, 6.339, 15.564], [-10.6, 6.334, 15.577], [-7.689, 6.342, 15.606], [-4.803, 6.343, 15.595], [-0.507, 4.311, 16.234], [-9.145, 4.312, 16.282], [-6.246, 4.309, 16.34], [-3.375, 4.31, 16.29], [-1.946, 2.282, 16.946], [-10.6, 2.279, 16.952], [-7.692, 2.287, 16.977], [-4.804, 2.288, 16.993], [-0.507, 0.252, 17.624], [-9.144, 0.26, 17.638], [-6.25, 0.258, 17.697], [-3.379, 0.25, 17.683], [-1.965, 4.887, 18.366], [-10.602, 4.901, 18.302], [-7.675, 4.9, 18.384], [-4.807, 4.908, 18.426]]}, "structure_relaxed_in_r2scan": {"lattice_angstrom": [[0.0, 6.662, 0.0], [-11.539, 0.0, 0.0], [-4.819, 3.067, 35.692]], "species": ["Rh", "Rh", "Rh", "Rh", "Ga", "Ga", "Ga", "Ga", "Rh", "Rh", "Rh", "Rh", "Si", "Ga", "Ga", "Ga", "Rh", "Rh", "Rh", "Rh", "Si", "Si", "Si", "Si", "Si", "Si", "Si", "Si", "Si", "Si", "Si", "Si", "Si", "Si", "Si", "Si", "Si", "Si", "Si", "Si", "Si", "Si", "Si", "Si", "Si", "Si", "Si", "Si", "Si", "Si", "Si", "Si", "Si", "Si", "Si", "Si", "Si", "Si", "Si", "Si", "Si", "Si", "Si", "Si", "Si", "Si", "Si", "Si", "Si", "Si", "Si", "Si", "Si", "Si", "Si", "Si", "Si", "Si", "Si", "Si", "Si", "Si", "Si", "Si", "Si", "Si", "Si", "Si", "Si", "Si", "Si", "Si", "Si", "Si", "Si", "Si", "Si", "Si", "Si", "Si", "Si", "Si", "Si", "Si", "Si", "Si", "Si", "Si", "Si", "Si", "Rh", "Rh", "Rh", "Rh", "Ga", "Ga", "Ga", "Ga", "Rh", "Rh", "Rh", "Rh", "Ga", "Ga", "Ga", "Ga", "Rh", "Rh", "Rh", "Rh", "Ga", "Ga", "Ga", "Ga", "Rh", "Rh", "Rh", "Rh", "Ga", "Ga", "Ga", "Ga", "Rh", "Rh", "Rh", "Rh", "Ga", "Ga", "Ga", "Ga", "Rh", "Rh", "Rh", "Rh", "Ga", "Ga", "Ga", "Ga"], "cartesian_positions_angstrom": [[-7.22, 6.454, -16.766], [-4.33, 6.464, -16.753], [-1.414, 6.445, -16.575], [-10.111, 6.428, -16.569], [-8.639, 4.417, -15.965], [-2.894, 4.436, -15.961], [-11.527, 4.32, -15.92], [-5.772, 4.4, -15.949], [-7.238, 2.34, -15.343], [-4.304, 2.354, -15.346], [-10.112, 2.192, -14.955], [-1.425, 2.218, -14.978], [-11.534, 0.204, -14.588], [-5.765, 0.503, -14.497], [-8.584, 0.332, -14.39], [-2.948, 0.349, -14.397], [-7.148, 5.07, -13.992], [-4.388, 5.087, -13.998], [-10.06, 4.962, -13.857], [-1.463, 4.983, -13.864], [-8.388, 3.115, -13.41], [-3.153, 3.126, -13.415], [-11.54, 3.124, -13.266], [-5.749, 5.447, -11.81], [-1.872, 5.485, -11.507], [-9.645, 5.485, -11.508], [-3.752, 2.242, -11.312], [-7.765, 2.242, -11.31], [-11.534, 2.252, -11.129], [-7.664, 6.584, -10.802], [-3.849, 6.587, -10.795], [-5.758, 3.354, -10.678], [-11.529, 6.613, -10.638], [-1.913, 3.382, -10.406], [-9.611, 3.38, -10.409], [-7.67, 6.662, -8.366], [-3.855, 6.665, -8.363], [-5.762, 3.336, -8.296], [0.006, 6.678, -8.265], [-1.927, 3.356, -8.104], [-9.601, 3.354, -8.106], [-5.765, 1.107, -7.507], [-9.587, 1.09, -7.476], [-1.94, 1.093, -7.475], [-7.654, 4.473, -7.461], [-3.874, 4.475, -7.46], [-11.534, 4.476, -7.421], [-5.77, 1.11, -5.104], [-7.693, 4.442, -5.104], [-1.923, 1.11, -5.104], [-3.846, 4.442, -5.104], [-9.616, 1.11, -5.104], [0.0, 4.442, -5.104], [-3.846, 2.221, -4.318], [-5.77, 5.552, -4.318], [0.0, 2.221, -4.318], [-1.923, 5.552, -4.318], [-7.693, 2.221, -4.318], [-9.616, 5.552, -4.318], [-3.846, 2.221, -1.963], [-5.77, 5.552, -1.963], [0.0, 2.221, -1.963], [-1.923, 5.552, -1.963], [-7.693, 2.221, -1.963], [-9.616, 5.552, -1.963], [-1.923, 3.331, -1.178], [-3.846, 6.662, -1.178], [-9.616, 3.331, -1.178], [0.0, 6.662, -1.178], [-5.77, 3.331, -1.178], [-7.693, 6.662, -1.178], [-1.923, 3.331, 1.178], [-3.846, 6.662, 1.178], [-9.616, 3.331, 1.178], [0.0, 6.662, 1.178], [-5.77, 3.331, 1.178], [-7.693, 6.662, 1.178], [0.0, 4.442, 1.963], [-1.923, 1.11, 1.963], [-7.693, 4.442, 1.963], [-9.616, 1.11, 1.963], [-3.846, 4.442, 1.963], [-5.77, 1.11, 1.963], [0.0, 4.442, 4.318], [-1.923, 1.11, 4.318], [-7.693, 4.442, 4.318], [-9.616, 1.11, 4.318], [-3.846, 4.442, 4.318], [-5.77, 1.11, 4.318], [-9.616, 5.552, 5.104], [0.0, 2.221, 5.104], [-5.77, 5.552, 5.104], [-7.693, 2.221, 5.104], [-1.923, 5.552, 5.104], [-3.846, 2.221, 5.104], [-3.848, 2.181, 7.377], [-0.011, 2.179, 7.374], [-1.929, 5.608, 7.483], [-7.703, 2.195, 7.501], [-5.795, 5.625, 7.586], [-9.609, 5.623, 7.582], [-1.927, 3.325, 8.068], [-5.724, 3.324, 8.189], [-9.682, 3.324, 8.192], [-3.827, 0.038, 8.369], [-0.036, 0.04, 8.371], [-7.708, 0.094, 8.624], [-1.923, 2.426, 10.199], [-10.281, 2.404, 10.291], [-5.107, 2.414, 10.286], [-3.442, 0.598, 10.7], [-0.417, 0.582, 10.711], [-9.069, 0.414, 10.84], [-6.325, 0.43, 10.827], [-1.928, 5.244, 11.215], [-7.701, 5.002, 11.32], [-4.846, 5.188, 11.294], [-10.548, 5.172, 11.305], [-3.393, 3.248, 11.911], [-0.462, 3.228, 11.929], [-9.142, 3.167, 12.222], [-6.247, 3.184, 12.216], [-7.692, 1.119, 12.791], [-1.931, 1.125, 12.762], [-10.561, 1.079, 12.82], [-4.834, 1.1, 12.814], [-3.375, 5.764, 13.491], [-0.493, 5.743, 13.503], [-9.126, 5.729, 13.603], [-6.256, 5.749, 13.604], [-1.94, 3.728, 14.092], [-10.597, 3.716, 14.181], [-7.683, 3.724, 14.279], [-4.794, 3.741, 14.19], [-0.5, 1.697, 14.831], [-9.139, 1.681, 14.913], [-6.237, 1.706, 14.926], [-3.363, 1.732, 14.83], [-1.95, 6.338, 15.557], [-10.599, 6.33, 15.571], [-7.681, 6.34, 15.613], [-4.796, 6.343, 15.599], [-0.508, 4.303, 16.216], [-9.143, 4.304, 16.279], [-6.239, 4.305, 16.355], [-3.371, 4.308, 16.285], [-1.95, 2.27, 16.928], [-10.6, 2.262, 16.931], [-7.684, 2.274, 16.974], [-4.794, 2.282, 16.995], [-0.508, 0.241, 17.62], [-9.138, 0.254, 17.642], [-6.241, 0.259, 17.71], [-3.38, 0.244, 17.686], [-1.971, 4.873, 18.38], [-10.6, 4.883, 18.286], [-7.67, 4.886, 18.392], [-4.798, 4.886, 18.446]]}}, {"contact_face": "(210)", "contact_strains_percent": [-0.8, -3.9], "area_angstrom2": 76.9, "formula": "Ga31Rh37Si87", "electron_barrier_eV": 0.8, "hole_barrier_eV": 0.31, "interface_energy_J_per_m2": 0.32, "k_mesh": [4, 2, 1], "largest_force_eV_per_angstrom": 0.102, "relaxation_settled": true, "thickest_mixed_layer_angstrom": 1.3, "contact_atoms": 68, "contact_atoms_over_3.6_angstrom_from_the_semiconductors": 33, "structure_from_the_learned_potential": {"lattice_angstrom": [[0.0, 6.662, 0.0], [-11.539, 0.0, 0.0], [2.883, -1.965, 34.591]], "species": ["Rh", "Rh", "Rh", "Rh", "Ga", "Ga", "Ga", "Ga", "Rh", "Rh", "Rh", "Rh", "Ga", "Ga", "Ga", "Ga", "Rh", "Rh", "Rh", "Si", "Si", "Si", "Si", "Rh", "Si", "Rh", "Si", "Si", "Si", "Si", "Si", "Si", "Si", "Si", "Si", "Si", "Si", "Si", "Si", "Si", "Si", "Si", "Si", "Si", "Si", "Si", "Si", "Si", "Si", "Si", "Si", "Si", "Si", "Si", "Si", "Si", "Si", "Si", "Si", "Si", "Si", "Si", "Si", "Si", "Si", "Si", "Si", "Si", "Si", "Si", "Si", "Si", "Si", "Si", "Si", "Si", "Si", "Si", "Si", "Si", "Si", "Si", "Si", "Si", "Si", "Si", "Si", "Si", "Si", "Si", "Si", "Si", "Si", "Si", "Si", "Si", "Si", "Si", "Si", "Si", "Si", "Si", "Si", "Si", "Si", "Si", "Si", "Rh", "Rh", "Rh", "Rh", "Ga", "Ga", "Ga", "Si", "Rh", "Rh", "Rh", "Rh", "Ga", "Ga", "Ga", "Ga", "Rh", "Rh", "Rh", "Rh", "Ga", "Ga", "Ga", "Ga", "Rh", "Rh", "Rh", "Rh", "Ga", "Ga", "Ga", "Ga", "Rh", "Rh", "Rh", "Rh", "Ga", "Ga", "Ga", "Ga", "Rh", "Rh", "Rh", "Rh", "Ga", "Ga", "Ga", "Ga"], "cartesian_positions_angstrom": [[-7.696, 2.409, -15.477], [-10.572, 2.386, -15.423], [-1.914, 2.373, -15.425], [-4.812, 2.348, -15.427], [-6.297, 4.354, -14.727], [-3.293, 4.35, -14.669], [-0.465, 4.407, -14.632], [-9.096, 4.408, -14.641], [-4.813, 6.257, -14.088], [-10.531, 6.451, -13.991], [-7.679, 6.543, -13.858], [-1.866, 6.526, -13.846], [-3.39, 1.733, -13.42], [-6.252, 1.797, -13.351], [-9.165, 1.837, -13.323], [-0.482, 1.971, -13.27], [-4.813, 3.777, -12.526], [-10.405, 3.95, -12.45], [-1.77, 4.177, -12.301], [-6.355, 5.481, -12.127], [-3.52, 5.83, -12.083], [-0.256, 5.948, -12.018], [-8.811, 5.607, -11.918], [-7.662, 3.327, -11.895], [-3.594, 2.254, -11.073], [-7.289, 0.561, -10.865], [-9.461, 2.381, -10.577], [-5.919, 2.681, -10.485], [-4.813, 0.296, -10.402], [-1.453, 2.783, -10.415], [-11.441, 0.951, -10.371], [-7.689, 0.052, -8.5], [-9.556, 3.264, -8.325], [-5.776, 3.302, -8.223], [-3.967, 6.674, -8.21], [-11.526, 0.057, -8.194], [-1.854, 3.333, -8.185], [-7.691, 4.496, -7.548], [-3.84, 4.43, -7.501], [-11.457, 4.445, -7.498], [-1.965, 1.097, -7.447], [-9.564, 1.094, -7.433], [-5.867, 1.103, -7.396], [-5.77, 1.11, -5.104], [-7.693, 4.442, -5.104], [-1.923, 1.11, -5.104], [-3.846, 4.442, -5.104], [-9.616, 1.11, -5.104], [0.0, 4.442, -5.104], [-3.846, 2.221, -4.318], [-5.77, 5.552, -4.318], [0.0, 2.221, -4.318], [-1.923, 5.552, -4.318], [-7.693, 2.221, -4.318], [-9.616, 5.552, -4.318], [-3.846, 2.221, -1.963], [-5.77, 5.552, -1.963], [0.0, 2.221, -1.963], [-1.923, 5.552, -1.963], [-7.693, 2.221, -1.963], [-9.616, 5.552, -1.963], [-1.923, 3.331, -1.178], [-3.846, 6.662, -1.178], [-9.616, 3.331, -1.178], [0.0, 6.662, -1.178], [-5.77, 3.331, -1.178], [-7.693, 6.662, -1.178], [-1.923, 3.331, 1.178], [-3.846, 6.662, 1.178], [-9.616, 3.331, 1.178], [0.0, 6.662, 1.178], [-5.77, 3.331, 1.178], [-7.693, 6.662, 1.178], [0.0, 4.442, 1.963], [-1.923, 1.11, 1.963], [-7.693, 4.442, 1.963], [-9.616, 1.11, 1.963], [-3.846, 4.442, 1.963], [-5.77, 1.11, 1.963], [0.0, 4.442, 4.318], [-1.923, 1.11, 4.318], [-7.693, 4.442, 4.318], [-9.616, 1.11, 4.318], [-3.846, 4.442, 4.318], [-5.77, 1.11, 4.318], [-9.616, 5.552, 5.104], [0.0, 2.221, 5.104], [-5.77, 5.552, 5.104], [-7.693, 2.221, 5.104], [-1.923, 5.552, 5.104], [-3.846, 2.221, 5.104], [-11.554, 2.264, 7.393], [-1.929, 5.467, 7.449], [-9.629, 5.513, 7.54], [-3.841, 2.251, 7.398], [-7.702, 2.329, 7.505], [-0.056, 6.699, 8.107], [-7.704, 0.118, 8.317], [-3.802, 0.022, 8.128], [-1.929, 3.251, 8.348], [-9.709, 3.29, 8.467], [-5.769, 5.511, 7.536], [-5.696, 3.285, 8.456], [-0.4, 0.844, 10.256], [-8.972, 0.871, 10.33], [-3.428, 0.824, 10.275], [-6.409, 0.832, 10.366], [-1.914, 2.677, 10.682], [-10.429, 2.765, 10.773], [-4.942, 2.701, 10.728], [-7.713, 2.778, 11.164], [-0.49, 4.682, 11.317], [-6.223, 4.755, 11.43], [-3.377, 4.677, 11.385], [-9.109, 4.66, 11.722], [-10.514, 6.617, 11.968], [-1.895, 6.711, 12.006], [-7.715, 6.653, 12.253], [-4.806, 6.73, 12.093], [-0.472, 2.119, 12.882], [-3.36, 2.145, 12.881], [-9.171, 2.063, 13.028], [-6.223, 2.138, 13.011], [-10.578, 4.152, 13.594], [-1.911, 4.153, 13.567], [-7.712, 4.189, 13.726], [-4.801, 4.166, 13.634], [-3.34, 6.175, 14.256], [-6.236, 6.176, 14.339], [-9.161, 6.185, 14.376], [-0.477, 6.181, 14.247], [-4.787, 1.517, 14.972], [-7.694, 1.544, 15.054], [-10.597, 1.537, 15.021], [-1.913, 1.535, 14.959], [-3.35, 3.572, 15.684], [-6.231, 3.563, 15.742], [-9.15, 3.566, 15.757], [-0.489, 3.574, 15.706], [-4.794, 5.596, 16.371], [-7.689, 5.596, 16.423], [-10.588, 5.59, 16.39], [-1.918, 5.614, 16.363], [-3.355, 0.977, 17.057], [-6.242, 0.978, 17.084], [-9.139, 0.976, 17.112], [-0.485, 0.975, 17.091], [-4.804, 3.022, 17.79], [-7.687, 3.013, 17.825], [-10.575, 3.017, 17.845], [-1.922, 3.004, 17.754], [-3.379, 5.039, 18.456], [-6.218, 5.042, 18.489], [-9.128, 5.033, 18.524], [-0.471, 5.025, 18.481]]}, "structure_relaxed_in_r2scan": {"lattice_angstrom": [[0.0, 6.662, 0.0], [-11.539, 0.0, 0.0], [2.886, -1.937, 34.584]], "species": ["Rh", "Rh", "Rh", "Rh", "Ga", "Ga", "Ga", "Ga", "Rh", "Rh", "Rh", "Rh", "Ga", "Ga", "Ga", "Ga", "Rh", "Rh", "Rh", "Si", "Si", "Si", "Si", "Rh", "Si", "Rh", "Si", "Si", "Si", "Si", "Si", "Si", "Si", "Si", "Si", "Si", "Si", "Si", "Si", "Si", "Si", "Si", "Si", "Si", "Si", "Si", "Si", "Si", "Si", "Si", "Si", "Si", "Si", "Si", "Si", "Si", "Si", "Si", "Si", "Si", "Si", "Si", "Si", "Si", "Si", "Si", "Si", "Si", "Si", "Si", "Si", "Si", "Si", "Si", "Si", "Si", "Si", "Si", "Si", "Si", "Si", "Si", "Si", "Si", "Si", "Si", "Si", "Si", "Si", "Si", "Si", "Si", "Si", "Si", "Si", "Si", "Si", "Si", "Si", "Si", "Si", "Si", "Si", "Si", "Si", "Si", "Si", "Rh", "Rh", "Rh", "Rh", "Ga", "Ga", "Ga", "Si", "Rh", "Rh", "Rh", "Rh", "Ga", "Ga", "Ga", "Ga", "Rh", "Rh", "Rh", "Rh", "Ga", "Ga", "Ga", "Ga", "Rh", "Rh", "Rh", "Rh", "Ga", "Ga", "Ga", "Ga", "Rh", "Rh", "Rh", "Rh", "Ga", "Ga", "Ga", "Ga", "Rh", "Rh", "Rh", "Rh", "Ga", "Ga", "Ga", "Ga"], "cartesian_positions_angstrom": [[-7.695, 2.424, -15.512], [-10.575, 2.382, -15.428], [-1.92, 2.393, -15.401], [-4.814, 2.345, -15.447], [-6.293, 4.355, -14.696], [-3.312, 4.349, -14.615], [-0.448, 4.42, -14.6], [-9.093, 4.412, -14.59], [-4.821, 6.265, -14.077], [-10.54, 6.463, -13.967], [-7.68, 6.602, -13.867], [-1.884, 6.537, -13.833], [-3.411, 1.764, -13.413], [-6.275, 1.862, -13.347], [-9.154, 1.874, -13.298], [-0.49, 1.957, -13.248], [-4.821, 3.805, -12.425], [-10.432, 3.965, -12.401], [-1.792, 4.134, -12.33], [-6.378, 5.494, -12.137], [-3.503, 5.858, -12.078], [-0.302, 5.949, -12.009], [-8.82, 5.596, -11.956], [-7.682, 3.358, -11.83], [-3.57, 2.251, -11.071], [-7.291, 0.566, -10.856], [-9.474, 2.343, -10.558], [-5.915, 2.631, -10.469], [-4.833, 0.276, -10.398], [-1.431, 2.744, -10.43], [-11.439, 0.92, -10.348], [-7.689, 0.048, -8.493], [-9.564, 3.255, -8.317], [-5.776, 3.29, -8.209], [-3.964, 6.679, -8.204], [-11.532, 0.047, -8.169], [-1.854, 3.337, -8.2], [-7.693, 4.49, -7.554], [-3.842, 4.429, -7.505], [-11.461, 4.436, -7.498], [-1.97, 1.102, -7.449], [-9.563, 1.084, -7.43], [-5.87, 1.089, -7.393], [-5.77, 1.11, -5.104], [-7.693, 4.442, -5.104], [-1.923, 1.11, -5.104], [-3.846, 4.442, -5.104], [-9.616, 1.11, -5.104], [0.0, 4.442, -5.104], [-3.846, 2.221, -4.318], [-5.77, 5.552, -4.318], [0.0, 2.221, -4.318], [-1.923, 5.552, -4.318], [-7.693, 2.221, -4.318], [-9.616, 5.552, -4.318], [-3.846, 2.221, -1.963], [-5.77, 5.552, -1.963], [0.0, 2.221, -1.963], [-1.923, 5.552, -1.963], [-7.693, 2.221, -1.963], [-9.616, 5.552, -1.963], [-1.923, 3.331, -1.178], [-3.846, 6.662, -1.178], [-9.616, 3.331, -1.178], [0.0, 6.662, -1.178], [-5.77, 3.331, -1.178], [-7.693, 6.662, -1.178], [-1.923, 3.331, 1.178], [-3.846, 6.662, 1.178], [-9.616, 3.331, 1.178], [0.0, 6.662, 1.178], [-5.77, 3.331, 1.178], [-7.693, 6.662, 1.178], [0.0, 4.442, 1.963], [-1.923, 1.11, 1.963], [-7.693, 4.442, 1.963], [-9.616, 1.11, 1.963], [-3.846, 4.442, 1.963], [-5.77, 1.11, 1.963], [0.0, 4.442, 4.318], [-1.923, 1.11, 4.318], [-7.693, 4.442, 4.318], [-9.616, 1.11, 4.318], [-3.846, 4.442, 4.318], [-5.77, 1.11, 4.318], [-9.616, 5.552, 5.104], [0.0, 2.221, 5.104], [-5.77, 5.552, 5.104], [-7.693, 2.221, 5.104], [-1.923, 5.552, 5.104], [-3.846, 2.221, 5.104], [-11.549, 2.277, 7.4], [-1.92, 5.464, 7.453], [-9.62, 5.504, 7.546], [-3.842, 2.277, 7.406], [-7.698, 2.327, 7.493], [-0.043, 6.701, 8.101], [-7.694, 0.123, 8.302], [-3.794, 0.037, 8.106], [-1.926, 3.256, 8.364], [-9.688, 3.277, 8.457], [-5.762, 5.508, 7.546], [-5.71, 3.284, 8.453], [-0.402, 0.813, 10.259], [-8.967, 0.86, 10.322], [-3.407, 0.796, 10.264], [-6.43, 0.817, 10.356], [-1.916, 2.661, 10.714], [-10.442, 2.721, 10.771], [-4.933, 2.649, 10.739], [-7.715, 2.767, 11.2], [-0.49, 4.664, 11.268], [-6.228, 4.724, 11.377], [-3.375, 4.65, 11.344], [-9.092, 4.636, 11.709], [-10.512, 6.57, 11.954], [-1.899, 6.671, 11.994], [-7.715, 6.61, 12.242], [-4.815, 6.663, 12.021], [-0.469, 2.081, 12.872], [-3.368, 2.112, 12.869], [-9.178, 2.034, 13.026], [-6.217, 2.105, 13.006], [-10.584, 4.118, 13.56], [-1.911, 4.134, 13.546], [-7.717, 4.18, 13.763], [-4.809, 4.148, 13.618], [-3.344, 6.167, 14.208], [-6.24, 6.172, 14.314], [-9.166, 6.178, 14.358], [-0.468, 6.17, 14.21], [-4.78, 1.505, 14.955], [-7.692, 1.546, 15.051], [-10.6, 1.535, 15.032], [-1.914, 1.542, 14.952], [-3.367, 3.569, 15.687], [-6.216, 3.556, 15.758], [-9.162, 3.561, 15.767], [-0.484, 3.575, 15.705], [-4.799, 5.605, 16.342], [-7.695, 5.605, 16.431], [-10.588, 5.591, 16.367], [-1.918, 5.609, 16.309], [-3.361, 1.003, 17.045], [-6.238, 1.014, 17.079], [-9.148, 1.001, 17.12], [-0.48, 0.987, 17.097], [-4.809, 3.098, 17.852], [-7.689, 3.038, 17.844], [-10.581, 3.068, 17.89], [-1.926, 3.029, 17.752], [-3.376, 5.084, 18.455], [-6.219, 5.082, 18.507], [-9.138, 5.065, 18.543], [-0.471, 5.064, 18.488]]}}, {"contact_face": "(110)", "contact_strains_percent": [3.0, -2.5], "area_angstrom2": 102.5, "formula": "Ga50Rh56Si125", "electron_barrier_eV": 0.67, "hole_barrier_eV": 0.45, "interface_energy_J_per_m2": 0.43, "rough_electron_barriers_at_the_semiconductors_upper_and_lower_faces_from_the_field_in_its_middle_eV": [0.59, 0.75], "k_mesh": [4, 4, 1], "largest_force_eV_per_angstrom": 0.108, "relaxation_settled": true, "thickest_mixed_layer_angstrom": 1.3, "contact_atoms": 106, "contact_atoms_over_3.6_angstrom_from_the_semiconductors": 66, "structure_from_the_learned_potential": {"lattice_angstrom": [[-1.923, 9.993, 0.0], [-9.616, -3.331, 0.0], [3.874, 1.298, 38.53]], "species": ["Ga", "Ga", "Ga", "Ga", "Ga", "Ga", "Ga", "Ga", "Rh", "Rh", "Rh", "Rh", "Rh", "Rh", "Rh", "Rh", "Rh", "Ga", "Ga", "Rh", "Rh", "Rh", "Rh", "Rh", "Ga", "Ga", "Ga", "Rh", "Ga", "Ga", "Ga", "Si", "Si", "Si", "Rh", "Rh", "Si", "Si", "Si", "Si", "Si", "Rh", "Si", "Si", "Si", "Si", "Si", "Si", "Si", "Si", "Si", "Si", "Si", "Si", "Si", "Si", "Si", "Si", "Si", "Si", "Si", "Si", "Si", "Si", "Si", "Si", "Si", "Si", "Si", "Si", "Si", "Si", "Si", "Si", "Si", "Si", "Si", "Si", "Si", "Si", "Si", "Si", "Si", "Si", "Si", "Si", "Si", "Si", "Si", "Si", "Si", "Si", "Si", "Si", "Si", "Si", "Si", "Si", "Si", "Si", "Si", "Si", "Si", "Si", "Si", "Si", "Si", "Si", "Si", "Si", "Si", "Si", "Si", "Si", "Si", "Si", "Si", "Si", "Si", "Si", "Si", "Si", "Si", "Si", "Si", "Si", "Si", "Si", "Si", "Si", "Si", "Si", "Si", "Si", "Si", "Si", "Si", "Si", "Si", "Si", "Si", "Si", "Si", "Si", "Si", "Si", "Si", "Si", "Si", "Si", "Si", "Si", "Si", "Si", "Ga", "Rh", "Si", "Si", "Rh", "Si", "Rh", "Rh", "Rh", "Rh", "Si", "Rh", "Ga", "Si", "Rh", "Rh", "Rh", "Rh", "Rh", "Rh", "Ga", "Ga", "Ga", "Ga", "Ga", "Ga", "Ga", "Rh", "Ga", "Rh", "Ga", "Rh", "Ga", "Rh", "Ga", "Rh", "Ga", "Rh", "Ga", "Rh", "Ga", "Rh", "Ga", "Rh", "Ga", "Rh", "Ga", "Rh", "Ga", "Rh", "Ga", "Rh", "Ga", "Rh", "Ga", "Rh", "Ga", "Rh", "Ga", "Rh", "Ga", "Rh", "Ga", "Rh", "Ga", "Rh", "Ga", "Rh", "Ga", "Rh", "Ga", "Rh", "Ga", "Rh", "Ga", "Rh", "Ga"], "cartesian_positions_angstrom": [[-5.174, 5.91, -16.024], [-4.397, 8.794, -16.003], [-9.968, 4.192, -15.991], [-9.213, 7.137, -15.991], [-5.864, 2.968, -15.968], [-6.538, 0.07, -15.975], [-1.705, 1.744, -15.87], [-1.048, 4.521, -15.856], [-7.582, 5.056, -16.086], [-6.807, 7.975, -16.106], [-2.772, 6.703, -16.02], [-1.987, 9.618, -16.019], [-3.482, 3.789, -15.998], [-8.267, 2.072, -15.988], [-4.102, 0.895, -16.009], [-8.935, -0.811, -15.979], [-5.612, 4.591, -13.941], [-7.969, 3.557, -14.013], [-3.173, 5.232, -13.94], [-10.41, 2.713, -13.912], [-9.592, 5.654, -13.86], [-6.854, -1.37, -13.889], [-6.096, 1.564, -13.848], [-2.036, 0.226, -13.841], [-4.517, -0.511, -13.875], [-2.352, 8.114, -13.847], [-7.278, 6.573, -13.908], [-4.896, 7.452, -13.813], [-3.528, 2.421, -13.813], [-9.221, -2.264, -13.752], [-8.655, 0.574, -13.755], [-5.555, 6.004, -11.884], [-7.339, 2.171, -11.852], [-4.423, 8.741, -11.828], [-7.612, 4.635, -11.806], [-3.884, 4.11, -11.746], [-1.879, 5.599, -11.776], [-1.346, 1.081, -11.752], [-4.875, 1.869, -11.736], [-9.793, 5.598, -11.527], [-6.233, -1.254, -11.542], [-9.441, 1.203, -11.498], [-1.844, 3.226, -10.793], [-4.27, -0.146, -10.676], [-3.648, 6.716, -10.631], [-9.491, 3.425, -10.629], [-5.897, 3.604, -10.509], [-7.597, 6.698, -10.582], [-8.179, -0.506, -10.468], [-9.132, -2.757, -10.43], [-1.914, 3.298, -8.366], [-3.903, -0.014, -8.318], [-3.802, 6.661, -8.27], [-9.579, 3.325, -8.264], [-5.788, 3.359, -8.199], [-7.658, 6.666, -8.236], [-11.511, 6.689, -8.2], [-7.737, -0.04, -8.21], [-1.952, 1.105, -7.5], [-3.811, 4.425, -7.489], [-5.739, 7.777, -7.471], [-5.802, 1.104, -7.484], [-1.887, 7.775, -7.478], [-9.644, 1.095, -7.465], [-7.697, 4.458, -7.436], [-7.661, -2.229, -7.404], [-7.693, -2.221, -5.104], [-9.616, 1.11, -5.104], [-5.77, 7.773, -5.104], [-5.77, 1.11, -5.104], [-7.693, 4.442, -5.104], [-1.923, 7.773, -5.104], [-1.923, 1.11, -5.104], [-3.846, 4.442, -5.104], [-5.77, -1.11, -4.318], [-7.693, 2.221, -4.318], [-3.846, 8.883, -4.318], [-3.846, 2.221, -4.318], [-5.77, 5.552, -4.318], [-9.616, 5.552, -4.318], [-9.616, -1.11, -4.318], [-1.923, 5.552, -4.318], [-5.77, -1.11, -1.963], [-7.693, 2.221, -1.963], [-3.846, 8.883, -1.963], [-3.846, 2.221, -1.963], [-5.77, 5.552, -1.963], [-9.616, 5.552, -1.963], [-9.616, -1.11, -1.963], [-1.923, 5.552, -1.963], [-3.846, 0.0, -1.178], [-5.77, 3.331, -1.178], [-1.923, 9.993, -1.178], [-1.923, 3.331, -1.178], [-3.846, 6.662, -1.178], [-7.693, 6.662, -1.178], [-7.693, 0.0, -1.178], [-9.616, 3.331, -1.178], [-3.846, 0.0, 1.178], [-5.77, 3.331, 1.178], [-1.923, 9.993, 1.178], [-1.923, 3.331, 1.178], [-3.846, 6.662, 1.178], [-7.693, 6.662, 1.178], [-7.693, 0.0, 1.178], [-9.616, 3.331, 1.178], [-1.923, 1.11, 1.963], [-3.846, 4.442, 1.963], [-7.693, -2.221, 1.963], [-9.616, 1.11, 1.963], [-1.923, 7.773, 1.963], [-5.77, 7.773, 1.963], [-5.77, 1.11, 1.963], [-7.693, 4.442, 1.963], [-1.923, 1.11, 4.318], [-3.846, 4.442, 4.318], [-7.693, -2.221, 4.318], [-9.616, 1.11, 4.318], [-1.923, 7.773, 4.318], [-5.77, 7.773, 4.318], [-5.77, 1.11, 4.318], [-7.693, 4.442, 4.318], [-9.616, -1.11, 5.104], [-1.923, 5.552, 5.104], [-5.77, -1.11, 5.104], [-7.693, 2.221, 5.104], [-9.616, 5.552, 5.104], [-3.846, 8.883, 5.104], [-3.846, 2.221, 5.104], [-5.77, 5.552, 5.104], [-9.629, 5.579, 7.434], [-1.933, 5.541, 7.425], [-7.676, 2.211, 7.467], [-3.859, 8.88, 7.466], [-9.629, -1.075, 7.47], [-3.802, 2.179, 7.461], [-5.814, 5.566, 7.477], [-5.769, -1.128, 7.524], [-9.625, 3.347, 8.134], [-11.551, 6.687, 8.208], [-5.72, 3.313, 8.173], [-1.931, 3.365, 8.291], [-3.847, 6.647, 8.204], [-3.828, -0.029, 8.338], [-7.702, 0.005, 8.299], [-7.764, 6.645, 8.377], [-9.89, 3.459, 10.416], [-11.421, 6.716, 10.534], [-5.417, 3.299, 10.47], [-3.546, -0.065, 10.722], [-2.018, 3.577, 10.659], [-4.016, 6.428, 10.519], [-7.808, -0.017, 10.659], [-8.201, 6.563, 10.765], [-5.984, 1.306, 11.602], [-6.18, 5.397, 11.105], [-8.981, 1.736, 11.746], [-10.148, -1.175, 11.745], [-1.876, 5.786, 11.792], [-8.037, 4.154, 11.818], [-5.427, 7.852, 11.911], [-10.336, 5.219, 11.927], [-3.64, 2.098, 11.721], [-7.819, -2.034, 11.895], [-5.635, -1.073, 12.044], [-1.64, 0.073, 12.134], [-4.049, 4.531, 12.171], [-3.04, 7.816, 12.317], [-5.256, 0.617, 13.95], [-7.657, 7.67, 14.067], [-9.247, 1.73, 14.065], [-3.68, 6.329, 14.09], [-9.867, -1.205, 14.058], [-8.427, 4.593, 14.119], [-1.979, 4.201, 14.051], [-6.81, 2.621, 14.054], [-10.172, 6.675, 14.077], [-10.821, 3.787, 14.09], [-6.114, 5.593, 13.727], [-7.564, -0.33, 14.033], [-2.754, 1.453, 14.016], [-4.425, 3.439, 14.305], [-5.116, 8.655, 14.158], [-7.173, 1.117, 16.235], [-5.477, -0.915, 16.143], [-1.611, 5.71, 16.239], [-9.54, 0.265, 16.181], [-2.276, 2.759, 16.239], [-0.659, 0.634, 16.067], [-6.456, 4.069, 16.258], [-4.757, 1.932, 16.234], [-10.49, 5.275, 16.219], [-8.82, 3.187, 16.216], [-5.681, 7.0, 16.154], [-4.034, 4.906, 16.236], [-7.855, -1.83, 16.21], [-8.071, 6.131, 16.159], [-3.096, -0.058, 16.237], [-3.266, 7.832, 16.116], [-9.176, 1.74, 18.336], [-7.501, -0.335, 18.323], [-3.675, 6.352, 18.298], [-1.97, 4.246, 18.309], [-4.376, 3.421, 18.325], [-2.688, 1.356, 18.329], [-8.457, 4.665, 18.345], [-6.784, 2.589, 18.332], [-2.925, 9.258, 18.26], [-10.867, 3.833, 18.313], [-7.726, 7.591, 18.287], [-6.066, 5.518, 18.302], [-9.888, -1.17, 18.321], [-10.131, 6.75, 18.306], [-5.129, 0.518, 18.345], [-5.336, 8.42, 18.284], [-1.633, 5.71, 20.394], [-9.541, 0.291, 20.423], [-5.713, 6.966, 20.4], [-4.029, 4.866, 20.416], [-6.418, 4.03, 20.445], [-4.741, 1.95, 20.436], [-10.502, 5.295, 20.397], [-8.825, 3.2, 20.432], [-3.044, -0.114, 20.379], [-3.303, 7.81, 20.368], [-7.84, -1.785, 20.415], [-8.099, 6.131, 20.417], [-2.335, 2.804, 20.438], [-0.637, 0.736, 20.4], [-7.146, 1.126, 20.492], [-5.449, -0.948, 20.431]]}, "structure_relaxed_in_r2scan": {"lattice_angstrom": [[-1.923, 9.993, 0.0], [-9.616, -3.331, 0.0], [3.82, 1.228, 38.538]], "species": ["Ga", "Ga", "Ga", "Ga", "Ga", "Ga", "Ga", "Ga", "Rh", "Rh", "Rh", "Rh", "Rh", "Rh", "Rh", "Rh", "Rh", "Ga", "Ga", "Rh", "Rh", "Rh", "Rh", "Rh", "Ga", "Ga", "Ga", "Rh", "Ga", "Ga", "Ga", "Si", "Si", "Si", "Rh", "Rh", "Si", "Si", "Si", "Si", "Si", "Rh", "Si", "Si", "Si", "Si", "Si", "Si", "Si", "Si", "Si", "Si", "Si", "Si", "Si", "Si", "Si", "Si", "Si", "Si", "Si", "Si", "Si", "Si", "Si", "Si", "Si", "Si", "Si", "Si", "Si", "Si", "Si", "Si", "Si", "Si", "Si", "Si", "Si", "Si", "Si", "Si", "Si", "Si", "Si", "Si", "Si", "Si", "Si", "Si", "Si", "Si", "Si", "Si", "Si", "Si", "Si", "Si", "Si", "Si", "Si", "Si", "Si", "Si", "Si", "Si", "Si", "Si", "Si", "Si", "Si", "Si", "Si", "Si", "Si", "Si", "Si", "Si", "Si", "Si", "Si", "Si", "Si", "Si", "Si", "Si", "Si", "Si", "Si", "Si", "Si", "Si", "Si", "Si", "Si", "Si", "Si", "Si", "Si", "Si", "Si", "Si", "Si", "Si", "Si", "Si", "Si", "Si", "Si", "Si", "Si", "Si", "Si", "Si", "Ga", "Rh", "Si", "Si", "Rh", "Si", "Rh", "Rh", "Rh", "Rh", "Si", "Rh", "Ga", "Si", "Rh", "Rh", "Rh", "Rh", "Rh", "Rh", "Ga", "Ga", "Ga", "Ga", "Ga", "Ga", "Ga", "Rh", "Ga", "Rh", "Ga", "Rh", "Ga", "Rh", "Ga", "Rh", "Ga", "Rh", "Ga", "Rh", "Ga", "Rh", "Ga", "Rh", "Ga", "Rh", "Ga", "Rh", "Ga", "Rh", "Ga", "Rh", "Ga", "Rh", "Ga", "Rh", "Ga", "Rh", "Ga", "Rh", "Ga", "Rh", "Ga", "Rh", "Ga", "Rh", "Ga", "Rh", "Ga", "Rh", "Ga", "Rh", "Ga", "Rh", "Ga", "Rh", "Ga"], "cartesian_positions_angstrom": [[-5.192, 5.908, -15.995], [-4.418, 8.79, -15.979], [-9.994, 4.19, -15.974], [-9.228, 7.134, -15.964], [-5.872, 2.974, -15.946], [-6.536, 0.07, -15.941], [-1.709, 1.763, -15.846], [-1.063, 4.51, -15.821], [-7.604, 5.053, -16.088], [-6.817, 7.954, -16.096], [-2.81, 6.728, -16.025], [-2.005, 9.616, -16.015], [-3.497, 3.786, -15.984], [-8.269, 2.078, -15.976], [-4.109, 0.871, -16.008], [-8.924, -0.82, -15.986], [-5.65, 4.598, -13.94], [-8.008, 3.552, -13.976], [-3.192, 5.235, -13.923], [-10.441, 2.733, -13.929], [-9.609, 5.645, -13.884], [-6.843, -1.372, -13.899], [-6.057, 1.588, -13.831], [-2.092, 0.231, -13.881], [-4.518, -0.52, -13.79], [-2.362, 8.13, -13.804], [-7.295, 6.566, -13.848], [-4.89, 7.424, -13.802], [-3.536, 2.426, -13.778], [-9.226, -2.265, -13.71], [-8.608, 0.568, -13.756], [-5.572, 6.018, -11.837], [-7.343, 2.147, -11.82], [-4.373, 8.795, -11.811], [-7.633, 4.607, -11.782], [-3.926, 4.108, -11.762], [-1.901, 5.599, -11.759], [-1.316, 1.137, -11.795], [-4.875, 1.87, -11.685], [-9.817, 5.579, -11.521], [-6.226, -1.235, -11.531], [-9.473, 1.186, -11.552], [-1.891, 3.252, -10.776], [-4.266, -0.168, -10.663], [-3.664, 6.758, -10.609], [-9.538, 3.404, -10.604], [-5.911, 3.615, -10.464], [-7.629, 6.696, -10.58], [-8.18, -0.479, -10.471], [-9.118, -2.724, -10.436], [-1.928, 3.291, -8.367], [-3.898, -0.019, -8.311], [-3.803, 6.667, -8.251], [-9.585, 3.315, -8.248], [-5.791, 3.363, -8.161], [-7.674, 6.67, -8.234], [-11.514, 6.683, -8.217], [-7.728, -0.027, -8.215], [-1.947, 1.099, -7.5], [-3.808, 4.432, -7.482], [-5.748, 7.773, -7.468], [-5.796, 1.102, -7.477], [-1.887, 7.778, -7.474], [-9.649, 1.085, -7.467], [-7.708, 4.462, -7.429], [-7.672, -2.22, -7.408], [-7.693, -2.221, -5.104], [-9.616, 1.11, -5.104], [-5.77, 7.773, -5.104], [-5.77, 1.11, -5.104], [-7.693, 4.442, -5.104], [-1.923, 7.773, -5.104], [-1.923, 1.11, -5.104], [-3.846, 4.442, -5.104], [-5.77, -1.11, -4.318], [-7.693, 2.221, -4.318], [-3.846, 8.883, -4.318], [-3.846, 2.221, -4.318], [-5.77, 5.552, -4.318], [-9.616, 5.552, -4.318], [-9.616, -1.11, -4.318], [-1.923, 5.552, -4.318], [-5.77, -1.11, -1.963], [-7.693, 2.221, -1.963], [-3.846, 8.883, -1.963], [-3.846, 2.221, -1.963], [-5.77, 5.552, -1.963], [-9.616, 5.552, -1.963], [-9.616, -1.11, -1.963], [-1.923, 5.552, -1.963], [-3.846, 0.0, -1.178], [-5.77, 3.331, -1.178], [-1.923, 9.993, -1.178], [-1.923, 3.331, -1.178], [-3.846, 6.662, -1.178], [-7.693, 6.662, -1.178], [-7.693, 0.0, -1.178], [-9.616, 3.331, -1.178], [-3.846, 0.0, 1.178], [-5.77, 3.331, 1.178], [-1.923, 9.993, 1.178], [-1.923, 3.331, 1.178], [-3.846, 6.662, 1.178], [-7.693, 6.662, 1.178], [-7.693, 0.0, 1.178], [-9.616, 3.331, 1.178], [-1.923, 1.11, 1.963], [-3.846, 4.442, 1.963], [-7.693, -2.221, 1.963], [-9.616, 1.11, 1.963], [-1.923, 7.773, 1.963], [-5.77, 7.773, 1.963], [-5.77, 1.11, 1.963], [-7.693, 4.442, 1.963], [-1.923, 1.11, 4.318], [-3.846, 4.442, 4.318], [-7.693, -2.221, 4.318], [-9.616, 1.11, 4.318], [-1.923, 7.773, 4.318], [-5.77, 7.773, 4.318], [-5.77, 1.11, 4.318], [-7.693, 4.442, 4.318], [-9.616, -1.11, 5.104], [-1.923, 5.552, 5.104], [-5.77, -1.11, 5.104], [-7.693, 2.221, 5.104], [-9.616, 5.552, 5.104], [-3.846, 8.883, 5.104], [-3.846, 2.221, 5.104], [-5.77, 5.552, 5.104], [-9.576, 5.619, 7.441], [-1.877, 5.583, 7.425], [-7.656, 2.234, 7.485], [-3.808, 8.905, 7.458], [-9.588, -1.06, 7.48], [-3.768, 2.266, 7.435], [-5.773, 5.59, 7.48], [-5.736, -1.049, 7.486], [-9.58, 3.392, 8.189], [-11.5, 6.7, 8.221], [-5.704, 3.342, 8.198], [-1.878, 3.407, 8.29], [-3.8, 6.668, 8.191], [-3.775, 0.058, 8.238], [-7.668, 0.029, 8.325], [-7.695, 6.745, 8.31], [-9.836, 3.48, 10.499], [-11.358, 6.706, 10.544], [-5.426, 3.274, 10.517], [-3.413, 0.16, 10.558], [-1.981, 3.603, 10.658], [-3.965, 6.417, 10.504], [-7.757, -0.07, 10.703], [-7.774, 7.042, 10.678], [-6.031, 1.408, 11.746], [-6.121, 5.42, 11.083], [-9.018, 1.661, 11.758], [-10.177, -1.23, 11.73], [-1.891, 5.764, 11.826], [-8.179, 4.66, 11.817], [-5.556, 8.054, 11.46], [-10.565, 5.159, 12.04], [-3.548, 2.134, 11.742], [-7.788, -2.101, 11.916], [-5.67, -0.955, 12.156], [-1.641, 0.009, 12.128], [-4.079, 4.533, 12.188], [-3.261, 7.717, 12.422], [-5.32, 0.543, 14.067], [-7.73, 7.604, 14.127], [-9.293, 1.67, 14.085], [-3.679, 6.156, 14.202], [-9.942, -1.268, 14.065], [-8.493, 4.612, 14.159], [-2.033, 4.065, 13.993], [-6.905, 2.59, 14.034], [-10.253, 6.625, 14.088], [-10.884, 3.695, 14.115], [-6.146, 5.512, 13.718], [-7.637, -0.403, 14.05], [-2.815, 1.283, 14.025], [-4.488, 3.342, 14.33], [-5.234, 8.474, 13.976], [-7.25, 1.057, 16.28], [-5.565, -0.999, 16.166], [-1.631, 5.594, 16.298], [-9.612, 0.19, 16.188], [-2.337, 2.663, 16.26], [-0.744, 0.543, 16.05], [-6.519, 3.982, 16.288], [-4.813, 1.852, 16.261], [-10.546, 5.187, 16.261], [-8.88, 3.118, 16.224], [-5.738, 6.892, 16.164], [-4.083, 4.787, 16.269], [-7.979, -1.882, 16.274], [-8.141, 6.082, 16.186], [-3.177, -0.196, 16.174], [-3.34, 7.766, 16.102], [-9.231, 1.674, 18.388], [-7.577, -0.399, 18.345], [-3.731, 6.267, 18.314], [-2.024, 4.155, 18.342], [-4.43, 3.337, 18.353], [-2.756, 1.247, 18.308], [-8.516, 4.592, 18.371], [-6.845, 2.519, 18.357], [-3.008, 9.186, 18.262], [-10.931, 3.756, 18.327], [-7.795, 7.518, 18.302], [-6.126, 5.447, 18.314], [-9.975, -1.226, 18.38], [-10.213, 6.679, 18.323], [-5.19, 0.441, 18.365], [-5.406, 8.339, 18.266], [-1.698, 5.647, 20.421], [-9.602, 0.223, 20.467], [-5.781, 6.896, 20.407], [-4.092, 4.793, 20.437], [-6.478, 3.965, 20.468], [-4.801, 1.874, 20.465], [-10.58, 5.228, 20.396], [-8.885, 3.129, 20.466], [-3.1, -0.198, 20.384], [-3.372, 7.739, 20.381], [-7.898, -1.863, 20.428], [-8.169, 6.064, 20.436], [-2.402, 2.722, 20.47], [-0.702, 0.655, 20.424], [-7.197, 1.05, 20.508], [-5.511, -1.023, 20.455]]}}, {"contact_face": "(210)", "contact_strains_percent": [2.5, -0.8], "area_angstrom2": 102.5, "formula": "Ga45Rh51Si126", "electron_barrier_eV": 0.66, "hole_barrier_eV": 0.46, "interface_energy_J_per_m2": 0.63, "k_mesh": [4, 2, 1], "largest_force_eV_per_angstrom": 0.104, "relaxation_settled": true, "thickest_mixed_layer_angstrom": 2.4, "contact_atoms": 96, "contact_atoms_over_3.6_angstrom_from_the_semiconductors": 57, "structure_from_the_learned_potential": {"lattice_angstrom": [[0.0, 6.662, 0.0], [-15.386, 0.0, 0.0], [-5.2, 3.126, 37.425]], "species": ["Rh", "Rh", "Rh", "Rh", "Rh", "Ga", "Ga", "Ga", "Ga", "Ga", "Rh", "Rh", "Rh", "Rh", "Ga", "Ga", "Ga", "Ga", "Ga", "Rh", "Rh", "Rh", "Si", "Si", "Rh", "Rh", "Si", "Rh", "Si", "Si", "Si", "Si", "Si", "Si", "Si", "Rh", "Si", "Si", "Si", "Si", "Si", "Rh", "Si", "Si", "Si", "Si", "Si", "Si", "Si", "Si", "Si", "Si", "Si", "Si", "Si", "Si", "Si", "Si", "Si", "Si", "Si", "Si", "Si", "Si", "Si", "Si", "Si", "Si", "Si", "Si", "Si", "Si", "Si", "Si", "Si", "Si", "Si", "Si", "Si", "Si", "Si", "Si", "Si", "Si", "Si", "Si", "Si", "Si", "Si", "Si", "Si", "Si", "Si", "Si", "Si", "Si", "Si", "Si", "Si", "Si", "Si", "Si", "Si", "Si", "Si", "Si", "Si", "Si", "Si", "Si", "Si", "Si", "Si", "Si", "Si", "Si", "Si", "Si", "Si", "Si", "Si", "Si", "Si", "Si", "Si", "Si", "Si", "Si", "Si", "Si", "Si", "Si", "Si", "Si", "Si", "Si", "Si", "Si", "Si", "Si", "Si", "Si", "Si", "Si", "Si", "Si", "Rh", "Si", "Si", "Si", "Si", "Si", "Si", "Si", "Rh", "Rh", "Rh", "Rh", "Ga", "Ga", "Ga", "Ga", "Ga", "Rh", "Rh", "Rh", "Rh", "Ga", "Ga", "Ga", "Ga", "Ga", "Rh", "Rh", "Rh", "Rh", "Rh", "Ga", "Ga", "Ga", "Ga", "Ga", "Rh", "Rh", "Rh", "Rh", "Rh", "Ga", "Ga", "Ga", "Ga", "Ga", "Rh", "Rh", "Rh", "Rh", "Rh", "Ga", "Ga", "Ga", "Ga", "Ga", "Rh", "Rh", "Rh", "Rh", "Rh", "Ga", "Ga", "Ga", "Ga", "Ga", "Rh", "Rh", "Rh", "Rh", "Rh", "Ga", "Ga", "Ga", "Ga", "Ga"], "cartesian_positions_angstrom": [[-3.242, 1.43, -15.616], [-9.407, 1.575, -15.527], [-6.361, 1.557, -15.55], [-12.54, 1.596, -15.463], [-0.142, 1.62, -15.469], [-1.712, 3.492, -15.007], [-4.842, 3.446, -14.94], [-11.005, 3.6, -14.796], [-7.76, 3.568, -14.629], [-14.266, 3.759, -14.662], [-6.244, 5.602, -14.291], [-12.471, 5.603, -14.185], [-3.204, 5.452, -14.256], [-9.347, 5.553, -14.003], [-10.941, 0.871, -13.549], [-1.633, 0.644, -13.606], [-7.831, 0.882, -13.544], [-4.788, 0.793, -13.458], [-13.966, 0.817, -13.389], [-3.214, 2.832, -13.066], [-9.525, 2.834, -12.891], [-12.683, 3.077, -12.784], [-1.701, 4.596, -12.585], [-4.792, 4.645, -12.591], [-14.803, 5.245, -12.278], [-0.245, 2.265, -12.195], [-12.51, 5.304, -11.871], [-7.195, 4.489, -11.841], [-9.334, 5.629, -11.601], [-7.623, 2.177, -11.387], [-11.245, 2.118, -11.265], [-4.396, 1.711, -11.128], [-0.362, 0.232, -10.783], [-14.043, 3.452, -10.818], [-2.143, 2.245, -10.8], [-4.986, 6.048, -10.773], [-7.345, 0.002, -10.536], [-9.412, 3.473, -10.521], [-11.171, 6.59, -10.493], [-2.71, 6.123, -10.363], [-5.599, 3.594, -10.37], [-1.134, 4.349, -10.341], [-15.391, 0.06, -8.389], [-13.486, 3.351, -8.436], [-1.955, 3.342, -8.321], [-3.88, 6.559, -8.277], [-7.684, 0.0, -8.222], [-11.511, 6.629, -8.197], [-9.582, 3.339, -8.196], [-5.794, 3.32, -8.093], [-15.382, 4.468, -7.545], [-1.937, 1.106, -7.503], [-13.469, 1.143, -7.531], [-11.562, 4.402, -7.486], [-9.599, 1.106, -7.447], [-5.764, 1.078, -7.444], [-3.847, 4.396, -7.407], [-7.695, 4.466, -7.412], [-5.77, 1.11, -5.104], [-7.693, 4.442, -5.104], [-1.923, 1.11, -5.104], [-3.846, 4.442, -5.104], [-13.462, 1.11, -5.104], [0.0, 4.442, -5.104], [-9.616, 1.11, -5.104], [-11.539, 4.442, -5.104], [-3.846, 2.221, -4.318], [-5.77, 5.552, -4.318], [0.0, 2.221, -4.318], [-1.923, 5.552, -4.318], [-11.539, 2.221, -4.318], [-13.462, 5.552, -4.318], [-7.693, 2.221, -4.318], [-9.616, 5.552, -4.318], [-3.846, 2.221, -1.963], [-5.77, 5.552, -1.963], [0.0, 2.221, -1.963], [-1.923, 5.552, -1.963], [-11.539, 2.221, -1.963], [-13.462, 5.552, -1.963], [-7.693, 2.221, -1.963], [-9.616, 5.552, -1.963], [-1.923, 3.331, -1.178], [-3.846, 0.0, -1.178], [-13.462, 3.331, -1.178], [0.0, 6.662, -1.178], [-9.616, 3.331, -1.178], [-11.539, 6.662, -1.178], [-5.77, 3.331, -1.178], [-7.693, 6.662, -1.178], [-1.923, 3.331, 1.178], [-3.846, 6.662, 1.178], [-13.462, 3.331, 1.178], [0.0, 6.662, 1.178], [-9.616, 3.331, 1.178], [-11.539, 6.662, 1.178], [-5.77, 3.331, 1.178], [-7.693, 6.662, 1.178], [0.0, 4.442, 1.963], [-1.923, 1.11, 1.963], [-11.539, 4.442, 1.963], [-13.462, 1.11, 1.963], [-7.693, 4.442, 1.963], [-9.616, 1.11, 1.963], [-3.846, 4.442, 1.963], [-5.77, 1.11, 1.963], [0.0, 4.442, 4.318], [-1.923, 1.11, 4.318], [-11.539, 4.442, 4.318], [-13.462, 1.11, 4.318], [-7.693, 4.442, 4.318], [-9.616, 1.11, 4.318], [-3.846, 4.442, 4.318], [-5.77, 1.11, 4.318], [-13.462, 5.552, 5.104], [0.0, 2.221, 5.104], [-9.616, 5.552, 5.104], [-11.539, 2.221, 5.104], [-5.77, 5.552, 5.104], [-7.693, 2.221, 5.104], [-1.923, 5.552, 5.104], [-3.846, 2.221, 5.104], [-3.853, 2.18, 7.4], [-5.797, 5.545, 7.442], [-1.907, 5.547, 7.442], [-13.4, 5.608, 7.465], [-9.689, 5.606, 7.466], [-15.316, 2.228, 7.499], [-7.775, 2.225, 7.502], [-11.546, 2.198, 7.513], [-1.927, 3.286, 8.129], [-5.778, 3.284, 8.132], [-3.852, 6.635, 8.164], [-15.367, 6.641, 8.246], [-7.723, 6.636, 8.247], [-13.393, 3.424, 8.311], [-9.701, 3.422, 8.314], [-11.545, 0.014, 8.542], [-1.889, 2.984, 10.415], [-5.821, 2.978, 10.416], [-3.855, 6.558, 10.475], [-10.328, 3.996, 10.577], [-12.782, 3.995, 10.576], [-0.118, 6.432, 10.588], [-7.595, 6.417, 10.59], [-3.853, 4.277, 11.011], [-11.554, 6.21, 11.01], [-0.098, 4.128, 11.325], [-7.616, 4.11, 11.331], [-5.701, 0.878, 11.521], [-2.013, 0.886, 11.523], [-11.554, 2.056, 11.662], [-9.445, 0.601, 11.751], [-13.659, 0.608, 11.762], [-9.366, 2.896, 12.448], [-13.744, 2.897, 12.444], [-2.348, 3.428, 12.735], [-5.345, 3.424, 12.73], [-10.228, 5.27, 13.208], [-12.887, 5.279, 13.217], [-6.888, 5.393, 13.334], [-0.814, 5.395, 13.34], [-3.848, 5.432, 13.367], [-5.437, 0.701, 13.918], [-2.268, 0.701, 13.922], [-8.589, 0.509, 14.004], [-14.524, 0.522, 14.021], [-0.568, 2.595, 14.346], [-7.162, 2.586, 14.298], [-3.847, 2.618, 14.6], [-12.975, 2.444, 14.686], [-10.156, 2.43, 14.679], [-8.578, 4.517, 15.167], [-14.542, 4.533, 15.205], [-11.563, 4.504, 15.309], [-2.272, 4.639, 15.345], [-5.421, 4.63, 15.327], [-3.846, 6.648, 15.912], [-6.935, 6.624, 15.903], [-10.11, 6.556, 15.864], [-13.014, 6.561, 15.884], [-0.766, 6.632, 15.93], [-5.37, 1.966, 16.611], [-8.455, 1.917, 16.601], [-11.568, 1.876, 16.671], [-14.651, 1.936, 16.648], [-2.311, 1.971, 16.62], [-3.837, 3.97, 17.276], [-6.96, 3.931, 17.194], [-10.006, 3.912, 17.26], [-13.119, 3.933, 17.285], [-0.746, 3.952, 17.242], [-5.39, 5.958, 17.914], [-8.482, 5.916, 17.858], [-11.561, 5.919, 17.937], [-14.634, 5.95, 17.934], [-2.3, 5.98, 17.943], [-3.834, 1.324, 18.575], [-6.906, 1.294, 18.555], [-10.002, 1.266, 18.579], [-13.134, 1.28, 18.623], [-0.789, 1.313, 18.631], [-5.364, 3.333, 19.269], [-8.442, 3.276, 19.207], [-11.577, 3.276, 19.249], [-14.656, 3.323, 19.287], [-2.309, 3.344, 19.283], [-3.835, 5.346, 19.941], [-6.905, 5.289, 19.874], [-10.006, 5.269, 19.879], [-13.099, 5.313, 19.929], [-0.8, 5.344, 19.96], [-5.357, 0.696, 20.561], [-8.46, 0.609, 20.486], [-11.576, 0.629, 20.55], [-14.639, 0.68, 20.634], [-2.33, 0.699, 20.601], [-3.892, 2.691, 21.33], [-6.838, 2.637, 21.25], [-9.999, 2.624, 21.168], [-13.114, 2.642, 21.278], [-0.75, 2.686, 21.315]]}, "structure_relaxed_in_r2scan": {"lattice_angstrom": [[0.0, 6.662, 0.0], [-15.386, 0.0, 0.0], [-5.1, 3.258, 37.482]], "species": ["Rh", "Rh", "Rh", "Rh", "Rh", "Ga", "Ga", "Ga", "Ga", "Ga", "Rh", "Rh", "Rh", "Rh", "Ga", "Ga", "Ga", "Ga", "Ga", "Rh", "Rh", "Rh", "Si", "Si", "Rh", "Rh", "Si", "Rh", "Si", "Si", "Si", "Si", "Si", "Si", "Si", "Rh", "Si", "Si", "Si", "Si", "Si", "Rh", "Si", "Si", "Si", "Si", "Si", "Si", "Si", "Si", "Si", "Si", "Si", "Si", "Si", "Si", "Si", "Si", "Si", "Si", "Si", "Si", "Si", "Si", "Si", "Si", "Si", "Si", "Si", "Si", "Si", "Si", "Si", "Si", "Si", "Si", "Si", "Si", "Si", "Si", "Si", "Si", "Si", "Si", "Si", "Si", "Si", "Si", "Si", "Si", "Si", "Si", "Si", "Si", "Si", "Si", "Si", "Si", "Si", "Si", "Si", "Si", "Si", "Si", "Si", "Si", "Si", "Si", "Si", "Si", "Si", "Si", "Si", "Si", "Si", "Si", "Si", "Si", "Si", "Si", "Si", "Si", "Si", "Si", "Si", "Si", "Si", "Si", "Si", "Si", "Si", "Si", "Si", "Si", "Si", "Si", "Si", "Si", "Si", "Si", "Si", "Si", "Si", "Si", "Si", "Si", "Rh", "Si", "Si", "Si", "Si", "Si", "Si", "Si", "Rh", "Rh", "Rh", "Rh", "Ga", "Ga", "Ga", "Ga", "Ga", "Rh", "Rh", "Rh", "Rh", "Ga", "Ga", "Ga", "Ga", "Ga", "Rh", "Rh", "Rh", "Rh", "Rh", "Ga", "Ga", "Ga", "Ga", "Ga", "Rh", "Rh", "Rh", "Rh", "Rh", "Ga", "Ga", "Ga", "Ga", "Ga", "Rh", "Rh", "Rh", "Rh", "Rh", "Ga", "Ga", "Ga", "Ga", "Ga", "Rh", "Rh", "Rh", "Rh", "Rh", "Ga", "Ga", "Ga", "Ga", "Ga", "Rh", "Rh", "Rh", "Rh", "Rh", "Ga", "Ga", "Ga", "Ga", "Ga"], "cartesian_positions_angstrom": [[-3.322, 1.3, -15.655], [-9.515, 1.52, -15.54], [-6.445, 1.445, -15.59], [-12.605, 1.503, -15.538], [-0.227, 1.532, -15.572], [-1.792, 3.402, -15.057], [-4.916, 3.318, -14.98], [-11.123, 3.53, -14.839], [-7.892, 3.458, -14.647], [-14.396, 3.674, -14.682], [-6.342, 5.452, -14.303], [-12.606, 5.53, -14.237], [-3.299, 5.35, -14.287], [-9.502, 5.511, -14.152], [-11.042, 0.831, -13.517], [-1.54, 0.425, -13.606], [-7.919, 0.773, -13.599], [-4.829, 0.657, -13.5], [-14.056, 0.821, -13.459], [-3.221, 2.672, -13.128], [-9.685, 2.961, -12.834], [-12.73, 2.961, -12.873], [-1.769, 4.472, -12.606], [-4.885, 4.365, -12.671], [-15.03, 5.448, -12.273], [-0.307, 2.266, -12.175], [-12.717, 5.212, -11.909], [-7.341, 4.348, -11.82], [-9.488, 5.362, -11.771], [-7.762, 2.004, -11.478], [-11.391, 2.011, -11.235], [-4.43, 1.652, -11.18], [-0.517, 0.276, -10.667], [-14.118, 3.494, -10.878], [-2.205, 2.21, -10.785], [-5.104, 5.956, -11.082], [-7.402, -0.184, -10.607], [-9.498, 3.225, -10.467], [-11.232, 6.425, -10.59], [-2.912, 6.103, -10.217], [-5.661, 3.518, -10.418], [-1.281, 4.361, -10.313], [-15.383, 0.048, -8.335], [-13.513, 3.353, -8.475], [-2.004, 3.348, -8.295], [-3.773, 6.629, -8.105], [-7.66, -0.007, -8.269], [-11.496, 6.617, -8.257], [-9.607, 3.349, -8.163], [-5.801, 3.348, -8.123], [-15.403, 4.451, -7.54], [-1.867, 1.148, -7.431], [-13.443, 1.142, -7.554], [-11.594, 4.406, -7.494], [-9.586, 1.09, -7.467], [-5.739, 1.089, -7.467], [-3.867, 4.419, -7.388], [-7.706, 4.47, -7.413], [-5.77, 1.11, -5.104], [-7.693, 4.442, -5.104], [-1.923, 1.11, -5.104], [-3.846, 4.442, -5.104], [-13.462, 1.11, -5.104], [0.0, 4.442, -5.104], [-9.616, 1.11, -5.104], [-11.539, 4.442, -5.104], [-3.846, 2.221, -4.318], [-5.77, 5.552, -4.318], [0.0, 2.221, -4.318], [-1.923, 5.552, -4.318], [-11.539, 2.221, -4.318], [-13.462, 5.552, -4.318], [-7.693, 2.221, -4.318], [-9.616, 5.552, -4.318], [-3.846, 2.221, -1.963], [-5.77, 5.552, -1.963], [0.0, 2.221, -1.963], [-1.923, 5.552, -1.963], [-11.539, 2.221, -1.963], [-13.462, 5.552, -1.963], [-7.693, 2.221, -1.963], [-9.616, 5.552, -1.963], [-1.923, 3.331, -1.178], [-3.846, 0.0, -1.178], [-13.462, 3.331, -1.178], [0.0, 6.662, -1.178], [-9.616, 3.331, -1.178], [-11.539, 6.662, -1.178], [-5.77, 3.331, -1.178], [-7.693, 6.662, -1.178], [-1.923, 3.331, 1.178], [-3.846, 6.662, 1.178], [-13.462, 3.331, 1.178], [0.0, 6.662, 1.178], [-9.616, 3.331, 1.178], [-11.539, 6.662, 1.178], [-5.77, 3.331, 1.178], [-7.693, 6.662, 1.178], [0.0, 4.442, 1.963], [-1.923, 1.11, 1.963], [-11.539, 4.442, 1.963], [-13.462, 1.11, 1.963], [-7.693, 4.442, 1.963], [-9.616, 1.11, 1.963], [-3.846, 4.442, 1.963], [-5.77, 1.11, 1.963], [0.0, 4.442, 4.318], [-1.923, 1.11, 4.318], [-11.539, 4.442, 4.318], [-13.462, 1.11, 4.318], [-7.693, 4.442, 4.318], [-9.616, 1.11, 4.318], [-3.846, 4.442, 4.318], [-5.77, 1.11, 4.318], [-13.462, 5.552, 5.104], [0.0, 2.221, 5.104], [-9.616, 5.552, 5.104], [-11.539, 2.221, 5.104], [-5.77, 5.552, 5.104], [-7.693, 2.221, 5.104], [-1.923, 5.552, 5.104], [-3.846, 2.221, 5.104], [-3.847, 2.188, 7.404], [-5.797, 5.546, 7.441], [-1.897, 5.548, 7.442], [-13.378, 5.607, 7.461], [-9.699, 5.61, 7.459], [-15.316, 2.222, 7.505], [-7.766, 2.225, 7.506], [-11.538, 2.188, 7.514], [-1.925, 3.29, 8.125], [-5.769, 3.29, 8.129], [-3.847, 6.634, 8.137], [-15.35, 6.628, 8.239], [-7.726, 6.63, 8.236], [-13.399, 3.418, 8.296], [-9.683, 3.424, 8.299], [-11.539, 0.015, 8.544], [-1.884, 2.96, 10.423], [-5.813, 2.953, 10.426], [-3.845, 6.563, 10.447], [-10.318, 3.995, 10.565], [-12.779, 3.994, 10.561], [-0.093, 6.439, 10.586], [-7.608, 6.425, 10.579], [-3.842, 4.29, 11.01], [-11.548, 6.186, 10.985], [-0.107, 4.124, 11.361], [-7.595, 4.102, 11.366], [-5.697, 0.851, 11.522], [-2.002, 0.865, 11.534], [-11.548, 2.047, 11.617], [-9.463, 0.588, 11.754], [-13.623, 0.589, 11.775], [-9.359, 2.88, 12.433], [-13.745, 2.882, 12.426], [-2.332, 3.507, 12.738], [-5.339, 3.51, 12.729], [-10.232, 5.299, 13.24], [-12.867, 5.303, 13.253], [-6.9, 5.447, 13.348], [-0.787, 5.449, 13.362], [-3.84, 5.492, 13.337], [-5.419, 0.746, 13.914], [-2.27, 0.747, 13.931], [-8.605, 0.536, 14.022], [-14.499, 0.557, 14.044], [-0.531, 2.631, 14.343], [-7.189, 2.615, 14.271], [-3.842, 2.659, 14.578], [-12.967, 2.505, 14.696], [-10.154, 2.482, 14.687], [-8.562, 4.549, 15.204], [-14.54, 4.576, 15.254], [-11.553, 4.55, 15.338], [-2.274, 4.672, 15.348], [-5.41, 4.658, 15.323], [-3.846, 6.683, 15.908], [-6.95, 6.655, 15.888], [-10.114, 6.599, 15.88], [-12.99, 6.606, 15.896], [-0.746, 6.67, 15.929], [-5.356, 1.995, 16.602], [-8.416, 1.954, 16.611], [-11.563, 1.921, 16.697], [-14.679, 1.984, 16.665], [-2.322, 2.011, 16.63], [-3.842, 4.01, 17.275], [-6.963, 3.968, 17.196], [-10.002, 3.938, 17.271], [-13.1, 3.963, 17.301], [-0.743, 3.998, 17.252], [-5.401, 5.99, 17.903], [-8.485, 5.958, 17.876], [-11.553, 5.952, 17.977], [-14.622, 5.997, 17.955], [-2.298, 6.023, 17.943], [-3.84, 1.362, 18.587], [-6.906, 1.322, 18.571], [-10.003, 1.303, 18.584], [-13.121, 1.327, 18.625], [-0.786, 1.358, 18.64], [-5.378, 3.361, 19.234], [-8.444, 3.295, 19.22], [-11.565, 3.307, 19.281], [-14.654, 3.369, 19.307], [-2.315, 3.387, 19.283], [-3.84, 5.39, 19.946], [-6.908, 5.324, 19.887], [-9.991, 5.287, 19.907], [-13.095, 5.35, 19.966], [-0.788, 5.386, 19.965], [-5.361, 0.737, 20.538], [-8.502, 0.63, 20.509], [-11.578, 0.658, 20.574], [-14.625, 0.729, 20.626], [-2.303, 0.739, 20.592], [-3.913, 2.726, 21.35], [-6.822, 2.667, 21.276], [-10.005, 2.652, 21.227], [-13.094, 2.688, 21.302], [-0.772, 2.752, 21.328]]}}], "notes_on_the_results": {"notes": ["at hole barriers under 0.25 eV the Fermi level is inside r²SCAN's own valence band, whose holes may hold the barrier up", "in 1 of its 4 cells the two crystals have mixed, so the interface isn't abrupt: the barrier there is that of the mixed layer found, and not of the contact's own crystal and face, and the interface energy includes the heat of that reaction, as far as this thin cell and short search let it go", "the search could add or remove atoms at the chemical potentials given, as if from a reservoir, and the interface energy includes what that gained; had the two crystals been their only source, with pure elements left over, the same cells would give 0.78 J/m², or less if those elements reacted in turn"]}, "run_times": ["structure search with the learned potential PET-MAD, 5 runs (100 to 231 atoms): 515 to 1,360 s each on 16 vCPUs (AMD EPYC, Intel Xeon).", "r²SCAN relaxation in our DFT code, 4 runs (155 to 231 atoms): 181 to 941 s each on 16 vCPUs (AMD EPYC, Intel Xeon).", "r²SCAN single point in our DFT code (158 atoms): 338 s on 16 vCPUs (AMD EPYC).", "r²SCAN single point in our DFT code, 2 runs (155 to 222 atoms): 101 to 247 s each on 16 vCPUs (AMD EPYC, Intel Xeon).", "r²SCAN single point in our DFT code (231 atoms): 229 s on 60 vCPUs (AMD EPYC)."]}